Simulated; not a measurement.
{"formula": "Tl2TcCl6", "space_group": "Fm-3m", "property": "effective masses", "method": {"name": "r²SCAN+rVV10 without spin–orbit coupling or phonons, as the bare bands' conductivity masses, averaged over each edge's carriers at 300 K", "program": "The DFT code and BoltzTraP2 26.3.1", "known_error": "We have no test on magnets, whose masses depend strongly on the functional."}, "notes": ["The distance to the next band is the least at one k-point, among the states within 0.1 eV of the edge.", "The masses are averaged over magnetic domains.", "Spin–orbit coupling on its heavy atoms can change the masses markedly.", "Spin–orbit coupling splits a degenerate valence top, and in our tests on nine cubic crystals made the holes' density-of-states mass 1.8 times lighter.", "The moments are held in their order, which a real crystal may have lost at 300 K. Another order, even of nearly the same energy, can halve or double a heavy mass.", "The remaining notes are on the crystal's structure and ground state.", "Without a U, the gap in r²SCAN+rVV10 of a compound with moments on an open d shell can be several times too narrow.", "r²SCAN+rVV10 can choose the wrong magnetic order, or give one to a crystal that really has none."], "values": {"electron_mass_mₑ": 1.9, "electron_density_of_states_mass_mₑ": 1.9, "effective_density_of_conduction_states_at_300_K_per_cm3": 6.5e+19, "distance_to_the_next_conduction_band_of_its_spin_eV": 0.11, "hole_mass_mₑ": 2.5, "hole_density_of_states_mass_mₑ": 3.9, "effective_density_of_valence_states_at_300_K_per_cm3": 2e+20, "distance_to_the_next_valence_band_of_its_spin_eV": 0.0}, "structure": {"cell": {"a": 9.726}, "sites": [["Tl", "8c", 0.25, 0.25, 0.25], ["Tc", "4a", 0, 0, 0], ["Cl", "24e", 0.2421, 0, 0]], "relaxed_in": "r²SCAN+rVV10", "starting_structure": "a calculated one, made by putting other elements into a structure from the Materials Project or the Crystallography Open Database and relaxing it with the learned potential PET-OMat"}, "ground_state": {"method": "r²SCAN+rVV10", "program": "dft", "energy_above_hull_meV_per_atom": 0, "magnetic_order": "antiferromagnetic"}, "notes_on_the_results": {"notes": ["Two bands of one spin meet at the valence top, to within 5 meV.", "The magnetic cell is twice as large as the crystal's primitive cell. That folds the bands, so the next band can be the same one, brought from another wavevector."]}, "run_times": {"this_property": ["r²SCAN+rVV10 single point with band energies, 5 runs (18 atoms, 108 k-points, spin-polarised): from 13 s (bands at 20 k-points) to 80 s (bands at 320 k-points) on 16 vCPUs (Intel Xeon), summing to 4.2 min.", "BoltzTraP2, band interpolation and Boltzmann transport (18 atoms, 12 bands, 231 irreducible k-points): 3 s on 4 vCPUs (AMD EPYC).", "Together these used 68 vCPU-minutes."]}}